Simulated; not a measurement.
{"formula": "C5H6BiCl4N", "space_group": "Cc", "property": "electric field gradients and quadrupole couplings", "method": {"name": "r²SCAN+rVV10", "program": "dft", "known_error": "In our tests on 74 crystals, 83 quadrupole couplings of various elements lay typically 10% from the measured ones, and within 25% four times in five, though small ones can be far off."}, "notes": ["The gradients are for atoms at rest. Vzz is the tensor's principal value of largest size. A coupling is the size of eQVzz/h, for the isotope's tabulated quadrupole moment Q (Stone, IAEA, INDC(NDS)-0833, 2021, and for Bi arXiv:2503.19488). A site's number counts its element's sites in the structure's order. The gradients are calculated with harder PAW data than usual, which can change the gradients at elements other than Bi by about a tenth.", "Spin–orbit coupling is left out, which can move the gradients at and beside Bi. In our tests it moved some heavy elements' by next to nothing, and Bi's in Bi₂Se₃ by over half.", "Our tests had no ²H, and no ¹⁴N in a molecule. Where water or a CH₃, NH₃ or NH₄ group turns, a measured coupling is an average, and can be far smaller.", "The remaining notes are on the crystal's structure and ground state.", "Without spin–orbit coupling, the gap in r²SCAN+rVV10 of a compound of Pb, Bi or Po can be far wider than the real one, as it is in PbTe and Bi₂Te₃.", "With spin–orbit coupling a gap in r²SCAN+rVV10 is usually too narrow, so it needn't be nearer the real one than the gap without."], "caution": "Some of these results are doubtful; see the notes after them.", "values": {"sites": {"N": {"Vzz_1e21_V_per_m2": 1.45, "asymmetry": 0.91, "isotope": "14N", "quadrupole_coupling_size_MHz": 0.719, "highest_NQR_line_MHz": 0.702}, "H1": {"Vzz_1e21_V_per_m2": 3.0, "asymmetry": 0.15, "isotope": "2H", "quadrupole_coupling_size_MHz": 0.207, "highest_NQR_line_MHz": 0.163}, "H2": {"Vzz_1e21_V_per_m2": 2.68, "asymmetry": 0.05, "isotope": "2H", "quadrupole_coupling_size_MHz": 0.185, "highest_NQR_line_MHz": 0.141}, "H3": {"Vzz_1e21_V_per_m2": 2.63, "asymmetry": 0.07, "isotope": "2H", "quadrupole_coupling_size_MHz": 0.182, "highest_NQR_line_MHz": 0.14}, "H4": {"Vzz_1e21_V_per_m2": 2.74, "asymmetry": 0.05, "isotope": "2H", "quadrupole_coupling_size_MHz": 0.189, "highest_NQR_line_MHz": 0.144}, "H5": {"Vzz_1e21_V_per_m2": 2.65, "asymmetry": 0.08, "isotope": "2H", "quadrupole_coupling_size_MHz": 0.183, "highest_NQR_line_MHz": 0.141}, "H6": {"Vzz_1e21_V_per_m2": 2.61, "asymmetry": 0.03, "isotope": "2H", "quadrupole_coupling_size_MHz": 0.181, "highest_NQR_line_MHz": 0.137}, "Bi": {"Vzz_1e21_V_per_m2": 18.8, "asymmetry": 0.38, "Vzz_axis": "towards a neighbouring Cl", "isotope": "209Bi", "quadrupole_coupling_size_MHz": 192, "highest_NQR_line_MHz": 31.6}, "C1": {"Vzz_1e21_V_per_m2": 3.92, "asymmetry": 0.18}, "C2": {"Vzz_1e21_V_per_m2": -4.12, "asymmetry": 0.9}, "C3": {"Vzz_1e21_V_per_m2": 4.03, "asymmetry": 0.19}, "C4": {"Vzz_1e21_V_per_m2": -4.13, "asymmetry": 0.91}, "C5": {"Vzz_1e21_V_per_m2": 5.24, "asymmetry": 0.07}, "Cl1": {"Vzz_1e21_V_per_m2": -6.14, "asymmetry": 0.95, "isotope": "35Cl", "quadrupole_coupling_size_MHz": 12.1, "highest_NQR_line_MHz": 6.91}, "Cl2": {"Vzz_1e21_V_per_m2": 13.4, "asymmetry": 0.11, "isotope": "35Cl", "quadrupole_coupling_size_MHz": 26.5, "highest_NQR_line_MHz": 13.3}, "Cl3": {"Vzz_1e21_V_per_m2": -7.12, "asymmetry": 0.98, "isotope": "35Cl", "quadrupole_coupling_size_MHz": 14.1, "highest_NQR_line_MHz": 8.07}, "Cl4": {"Vzz_1e21_V_per_m2": 14.1, "asymmetry": 0.13, "isotope": "35Cl", "quadrupole_coupling_size_MHz": 27.9, "highest_NQR_line_MHz": 14.0}}}, "structure": {"cell": {"a": 12.552, "b": 13.019, "c": 7.13, "beta": 118.15}, "sites": [["N", "4a", 0.0233, 0.1662, 0.0009], ["H", "4a", 0.0621, 0.2361, 0.0076], ["H", "4a", 0.0899, 0.0829, 0.5381], ["H", "4a", 0.1804, 0.0916, 0.0551], ["H", "4a", 0.2607, 0.4292, 0.4264], ["H", "4a", 0.3659, 0.2615, 0.4535], ["H", "4a", 0.3746, 0.4076, 0.9662], ["Bi", "4a", 0.4702, 0.0855, 0.9917], ["C", "4a", 0.037, 0.014, 0.5175], ["C", "4a", 0.0888, 0.0807, 0.028], ["C", "4a", 0.353, 0.4283, 0.454], ["C", "4a", 0.4086, 0.3353, 0.4674], ["C", "4a", 0.4174, 0.4814, 0.9776], ["Cl", "4a", 0.1033, 0.4098, 0.9301], ["Cl", "4a", 0.1093, 0.2832, 0.4515], ["Cl", "4a", 0.3275, 0.0729, 0.56], ["Cl", "4a", 0.3263, 0.2183, 0.009]], "relaxed_in": "r²SCAN+rVV10", "starting_structure": "a measured one from the Crystallography Open Database"}, "ground_state": {"method": "r²SCAN+rVV10", "program": "dft", "energy_above_hull_meV_per_atom": 131, "magnetic_order": "none"}, "notes_on_the_results": {"notes": ["By Löwdin's projections, Bi's p orbital along the axis of Vzz holds 0.60 electrons, and the two across it 0.63 each on average. These counts move charge from anions to cations, so they compare only between sites with like neighbours, and to about 0.03 electron. In our tests an imbalance of under 0.2 electron followed the gradient poorly.", "Where the asymmetry is near 1, Vzz's sign and axis say little."]}, "run_times": {"this_property": ["r²SCAN+rVV10 single point with electric field gradients (34 atoms, 72 k-points, 800 eV cutoff): 56 s on 16 vCPUs (AMD EPYC).", "r²SCAN+rVV10 single point (34 atoms, 72 k-points): 37 s on 16 vCPUs (AMD EPYC).", "Together these used 25 vCPU-minutes."]}}